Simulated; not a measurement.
{"formula": "Ni2Pt4Cu3", "space_group": "C2/m", "property": "magnetocrystalline anisotropy and orbital moments", "method": {"name": "r²SCAN with spin–orbit coupling, in the projected form, by second variation, summed by tetrahedra", "program": "dft", "known_error": "On 20 ferromagnetic metals in our tests, given their measured structures and orders, it had the measured easy direction for 16 and the anisotropy constant within a factor of two for 10, but another order can reverse its sign. r²SCAN has no unique form for spins that can tilt. On 60 random magnets with small cells, in the DFT code but with smearing, older PAW data and coarser k-meshes, the spin–orbit part in its multicollinear form, which we trust less, differed from the projected form's by a median of 21%, and had the other sign for 6. In the projected form, second variation came within 10% of self-consistent runs for 56 of the 58 of those that had both."}, "notes": ["The anisotropy field is 2K/M, the magnetic hardness is √(K/μ₀M²), and the bound on the energy product is for a coercivity as large as that field.", "With so heavy an element, second variation can be a third off a self-consistent result.", "The anisotropy is for 0 K, and includes the dipolar energy. We haven't tested the orbital moments against measurements.", "An element's sites are numbered as they come in the structure.", "The remaining notes are on the crystal's structure and ground state.", "r²SCAN can give a metal moments that are too large, or that the real one lacks, and can choose the wrong order."], "structure": {"cell": {"a": 8.152, "b": 3.812, "c": 7.918, "beta": 105.76}, "sites": [["Ni", "4i", 0.3323, 0, 0.7752], ["Pt", "4i", 0.005, 0, 0.3338], ["Pt", "4i", 0.334, 0, 0.1129], ["Cu", "2a", 0, 0, 0], ["Cu", "4i", 0.3341, 0, 0.4492]], "relaxed_in": "r²SCAN", "starting_structure": "a calculated one from the Alexandria database"}, "values": {"anisotropy_constant_MJ_per_m3": 1.45, "anisotropy_energy_meV_per_magnetic_atom": 0.54, "easy_axis": "b", "hard_axis": "[−0.03 0 1]", "direction_is_clear_of_the_k_point_error": true, "anisotropy_field_T": 14, "magnetic_hardness_parameter": 5.14, "bound_on_the_energy_product_kJ_per_m3": 14, "spin_magnetisation_T": 0.26, "orbital_moments_μB": {"spins along b": {"Ni": 0.019, "Pt1": 0.056, "Pt2": 0.066, "Cu1": -0.005, "Cu2": -0.003}, "spins along [1 0 0.31]": {"Ni": 0.036, "Pt1": 0.055, "Pt2": 0.049, "Cu1": -0.005, "Cu2": -0.004}}}, "ground_state": {"method": "r²SCAN", "program": "dft", "energy_above_hull_meV_per_atom": 24, "magnetic_order": "ferromagnetic"}, "notes_on_the_results": {"notes": ["Spin–orbit coupling is added to the collinear state by second variation. In r²SCAN the spin moments within atomic spheres are Ni 0.99, Pt1 0.19, Pt2 0.22 μB.", "The easiest direction is b. Spins along [1 0 0.31] cost 0.54 meV per magnetic atom more, and along [−0.03 0 1], the hardest, 1.74. The barrier between the first two is K = 1.45 MJ/m³, to within about 0.07 from the k-points and how they are summed.", "In meV per magnetic atom, the energy along [1 0 0.31] less that along b is made of +0.49 from spin–orbit coupling in second variation with smearing, +0.05 from removing the smearing and +0.00 from the dipolar fields between the atoms (without a sample's shape). Half the change in each element's spin–orbit energy is Ni −0.21, Pt +0.53, Cu +0.04. That splits what two elements cause together equally between them, and would add up to the first part if second order were exact.", "Orbital moments are means over a site's atoms, projected on orthogonalised (Löwdin) atomic orbitals, in second variation, and positive where parallel to the atom's spin.", "The dipolar part is summed over the spin density of the run without spin–orbit coupling. It leaves out each atom's field on itself, taking an atom to be all the points that lie nearest to it.", "In its projected form, r²SCAN sees the spin density only along the direction that is being tested, so a tilt of the spins away from that direction has no exchange field.", "The finest k-mesh has 10,935 points. The directions' energies are summed on it by tetrahedra, which have no smearing but converge more slowly with the k-mesh. The density, the spin and orbital moments and the elements' shares have a Gaussian smearing of 0.1 eV. The PAW data and the cutoff, of 627 eV, are the defaults of the DFT code."]}, "run_times": {"this_property": ["r²SCAN single point (9 atoms, 405 k-points, spin-polarised): 72 s on 8 vCPUs (Intel Xeon).", "NumPy and SciPy, dipolar sum over the spin density: 8 s on 8 vCPUs (Intel Xeon).", "r²SCAN single point with force-theorem magnetic anisotropy, continued from the converged state, 2 runs (9 atoms, 405 k-points, spin-polarised): 13 min (3,240-point k-mesh for the non-self-consistent bands) and 30 min (10,935-point k-mesh for the non-self-consistent bands) on 8 vCPUs (Intel Xeon).", "Together these used 5.9 vCPU-hours."]}}